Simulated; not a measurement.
{"series": "SiH3CH3* → CH3* + SiH3* on Mo₃Si(110)", "what_changes": "the layer that covers the face", "about": "These values are gathered from the members' own records, and the series may have further members that aren't given here. A pair of members is compared in the methods that have both. The methods disagree on it if two put it in opposite orders, each by more than any stated margin, and it's otherwise too close to tell if one is within that margin. Signs are counted likewise. A percentage is null where the mean size is within the margin. Agreement between methods doesn't show that they're right.", "quantities": [{"quantity": "the top above the free molecule, in eV", "methods_and_checks": ["Plane-wave PAW DFT. rev-vdW-DF2 made the structures and vibrations, from starts that learned potentials proposed, and r²SCAN+rVV10, optB88-vdW and RPBE are single points on those structures. optB88-vdW is close kin to rev-vdW-DF2, so their agreement shows little. RPBE has no dispersion, so it binds large fragments too weakly, to the slab and to each other. A star marks what is adsorbed. Energies are electronic, with no zero-point energy unless they say so. PET-MAD ran with D3 dispersion. A covered cell keeps its whole layer, and no barrier to getting through that is counted. Against 15 barriers of small molecules on Ru, Rh, Ir and NiAl, derived from measurements (three are those of functionals that match molecular beams, one of them RPBE), the mean absolute error was 0.41 eV (46% of the mean size) in rev-vdW-DF2, 0.50 (55%) in r²SCAN+rVV10, 0.35 (39%) in optB88-vdW and 0.16 (18%) in RPBE. On average rev-vdW-DF2 put the 7 from the gas 0.56 eV (77%) too low, the 5 splittings on the surface 0.29 eV (31%) too low and the 3 recombinations 0.28 eV (22%) too high. In rev-vdW-DF2, 29 differences between them of over 0.2 eV (0.87 on average) were 58% off, and 86% had the right sign. So rev-vdW-DF2 missed our pass mark (0.2 eV and 25%, with differences under 50% off and 85% right in sign). RPBE met it. Trends between faces are barely tested. No measured case had a halogen, a precursor or a large ligand, or was on Mo or a silicide. That check is of clean faces. Among spectators only two values were checked, water's binding among O on Ru and CO's barrier to burning among O on Rh (with 0.44 of a layer, against the measured 0.5), and the mean absolute error was 0.18 eV (20% of the mean size) in rev-vdW-DF2, 0.33 (37%) in r²SCAN+rVV10, 0.18 (21%) in optB88-vdW and 0.27 (30%) in RPBE. These are too few for a pass."], "members": [{"member": "none", "rev-vdW-DF2": -0.54, "r²SCAN+rVV10": -0.66, "optB88-vdW": -0.34, "RPBE": 0.24}, {"member": "CO*, 4 in the cell, or 3.0 a nm²", "rev-vdW-DF2": -0.53, "r²SCAN+rVV10": -0.64, "optB88-vdW": -0.33, "RPBE": 0.27}, {"member": "N(CH3)2*, 5 in the cell, or 3.7 a nm²", "note": "Its own record lists doubts. ", "rev-vdW-DF2": 0.16, "r²SCAN+rVV10": -0.05, "optB88-vdW": 0.28, "RPBE": 1.4}, {"member": "PF3*, 5 in the cell, or 3.7 a nm²", "note": "Its own record lists doubts. ", "rev-vdW-DF2": 0.18, "r²SCAN+rVV10": 0.05, "optB88-vdW": 0.34, "RPBE": 1.46}, {"member": "I*, 8 in the cell, or 5.9 a nm²", "note": "Its own record lists doubts. ", "rev-vdW-DF2": 1.32, "r²SCAN+rVV10": 1.31, "optB88-vdW": 1.51, "RPBE": 2.59}, {"member": "Br*, 10 in the cell, or 7.4 a nm²", "note": "Its own record lists doubts.", "rev-vdW-DF2": 1.03, "r²SCAN+rVV10": 1.02, "optB88-vdW": 1.24, "RPBE": 2.45}, {"member": "CH3*, 10 in the cell, or 7.4 a nm²", "note": "Its own record lists doubts. ", "rev-vdW-DF2": 0.56, "r²SCAN+rVV10": 0.44, "optB88-vdW": 0.75, "RPBE": 2.13}, {"member": "Cl*, 12 in the cell, or 8.9 a nm²", "note": "Its own record lists doubts. ", "rev-vdW-DF2": 2.63, "r²SCAN+rVV10": 2.71, "optB88-vdW": 2.78, "RPBE": 4.44}, {"member": "Si*, 12 in the cell, or 8.9 a nm²", "note": "Its own record lists doubts.", "rev-vdW-DF2": 0.99, "r²SCAN+rVV10": 0.92, "optB88-vdW": 1.03, "RPBE": 1.82}, {"member": "F*, 24 in the cell, or 17.7 a nm²", "note": "On the lowest proposed path DFT couldn't converge this step's saddle, so the barrier is only an estimate, which may be too high or too low. Its own record lists doubts. ", "rev-vdW-DF2": 4.01, "r²SCAN+rVV10": 4.46, "optB88-vdW": 3.52, "RPBE": 4.68}], "agreement": {"margin": 0.05, "all methods but RPBE": {"on_each_member's_sign": {"agree": 8, "disagree": 0, "too_close_to_tell": 2}, "on_each_pair's_order": {"agree": 42, "disagree": 0, "too_close_to_tell": 3}}, "all methods": {"on_each_member's_sign": {"agree": 6, "disagree": 2, "too_close_to_tell": 2}, "on_each_pair's_order": {"agree": 41, "disagree": 1, "too_close_to_tell": 3}}, "r²SCAN+rVV10 against rev-vdW-DF2": {"on_each_member's_sign": {"agree": 8, "disagree": 0, "too_close_to_tell": 2}, "on_each_pair's_order": {"agree": 42, "disagree": 0, "too_close_to_tell": 3}, "mean_difference": -0.025, "mean_absolute_difference_as_percent_of_the_mean_size": 11.0, "mean_absolute_difference_in_changes_between_members_as_percent_of_their_mean_size": 11.6}, "optB88-vdW against rev-vdW-DF2": {"on_each_member's_sign": {"agree": 10, "disagree": 0}, "on_each_pair's_order": {"agree": 42, "disagree": 0, "too_close_to_tell": 3}, "mean_difference": 0.097, "mean_absolute_difference_as_percent_of_the_mean_size": 16.3, "mean_absolute_difference_in_changes_between_members_as_percent_of_their_mean_size": 11.1}, "RPBE against rev-vdW-DF2": {"on_each_member's_sign": {"agree": 8, "disagree": 2}, "on_each_pair's_order": {"agree": 41, "disagree": 1, "too_close_to_tell": 3}, "mean_difference": 1.17, "mean_absolute_difference_as_percent_of_the_mean_size": 97.7, "mean_absolute_difference_in_changes_between_members_as_percent_of_their_mean_size": 28.2}}}]}